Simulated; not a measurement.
{"formula": "Ba2MgZn", "space_group": "Fm-3m", "property": "plasma frequency and Fermi velocity", "method": {"name": "r²SCAN", "program": "The DFT code and BoltzTraP2 26.3.1", "known_error": "In our tests on 28 metals, its plasma frequencies missed the measured ones by 13% in the median and were mostly too high, most of all in the magnets Fe and FeSn, at 1.7 and 2.6 times the measured."}, "notes": ["BoltzTraP2 interpolated the bands from 816 irreducible k-points. The sums over the Fermi surface are at 300 K, without spin–orbit coupling. The plasma frequency is Drude's, unscreened. All electrons are taken to have one mean free path λ, which isn't calculated. Correlations that make electrons heavier are left out."], "caution": "The crystal's structure or ground state is in some doubt; see the notes after the results.", "structure": {"cell": {"a": 8.47}, "sites": [["Ba", "8c", 0.25, 0.25, 0.25], ["Mg", "4a", 0, 0, 0], ["Zn", "4b", 0.5, 0.5, 0.5]], "relaxed_in": "r²SCAN", "starting_structure": "a calculated one from the Alexandria database"}, "values": {"plasma_frequency_eV": 4.1, "rms_fermi_velocity_1e5_m_per_s": 5.72, "resistivity_times_mean_free_path_1e-16_ohm_m2": 17.3}, "ground_state": {"method": "r²SCAN", "program": "dft", "energy_above_hull_meV_per_atom": 73, "magnetic_order": "none"}, "notes_on_the_results": {"notes": ["On their own k-mesh, these sums have 0.75 states per eV and atom at the Fermi level.", "The remaining notes are on the crystal's structure and ground state.", "Another structure of this formula, one from Alexandria in space group P4/mmm, lies 37 meV per atom below the crystal."]}, "run_times": {"this_property": ["r²SCAN single point with band energies, 8 runs (4 atoms, 7×7×7 k-mesh): from 10 s (bands at 29 k-points) to 24 s (bands at 320 k-points) on 4 vCPUs (Intel Xeon), summing to 1.9 min.", "r²SCAN single point with band energies (4 atoms, 7×7×7 k-mesh, bands at 816 k-points): 9 s on 16 vCPUs (Intel Xeon).", "BoltzTraP2, band interpolation and Boltzmann transport, 5 runs (4 atoms, 4 bands): from 8 s (56 irreducible k-points) to 19 s (816 irreducible k-points) on 4 vCPUs (AMD EPYC), summing to 58 s.", "Together these used 14 vCPU-minutes."]}}